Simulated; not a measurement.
{"formula": "AgTcCl5", "space_group": "P-1", "property": "relaxed structure and formation energy", "method": {"name": "r²SCAN+rVV10", "program": "dft", "known_error": "On layered crystals in our tests, it missed measured formation enthalpies by 0.08 eV per atom and volumes by 1.9% on average. Its competing phases and elements may have used any of our builds. Put on one zero, their energies agreed within 0.13 meV per atom in nine of ten, but about one magnetic run in fifty ended in another state."}, "notes": ["The hull is built from a list of measured and predicted phases of these elements, in the same method. Most of those were relaxed by a learned potential and then loosely by DFT, which in a few left the potential's cell as it was.", "In our tests the cohesive energies of 22 transition metals missed by 0.4 eV per atom on average, and a compound carries its elements' errors in proportion.", "The density takes Tc's mass number as 98.", "A label such as Tc1 counts that element's sites, in the structure's order.", "The formation energy is relative to fcc Ag, hcp Tc and Cl₂ molecules.", "Our list of phases has no other structure of this formula, so none was compared.", "Technetium has no stable isotope, so this crystal is radioactive.", "Its gap is called direct or indirect in the zone of the magnetic cell, which is twice as large as the crystal's primitive cell and folds its bands.", "Without a U, the gap in r²SCAN+rVV10 of a compound with moments on an open d shell can be several times too narrow.", "r²SCAN+rVV10 can choose the wrong magnetic order, or give one to a crystal that really has none."], "structure": {"cell": {"a": 6.815, "b": 7.8, "c": 8.068, "alpha": 104.12, "beta": 112.53, "gamma": 103.06}, "sites": [["Ag", "2i", 0.2312, 0.8034, 0.6891], ["Tc", "1a", 0, 0, 0], ["Tc", "1h", 0.5, 0.5, 0.5], ["Cl", "2i", 0.0142, 0.0381, 0.7264], ["Cl", "2i", 0.2224, 0.4272, 0.6026], ["Cl", "2i", 0.2338, 0.3317, 0.1627], ["Cl", "2i", 0.3123, 0.8998, 0.0665], ["Cl", "2i", 0.4124, 0.7632, 0.4593]], "relaxed_in": "r²SCAN+rVV10", "before_relaxation": {"source": "a calculated one from the Alexandria database", "space_group": "C2/c", "cell": {"a": 9.662, "b": 10.525, "c": 9.223, "beta": 121.41}, "sites": [["Ag", "4e", 0, 0.1257, 0.25], ["Tc", "4c", 0.25, 0.25, 0], ["Cl", "4e", 0, 0.674, 0.25], ["Cl", "8f", 0.1403, 0.2994, 0.1698], ["Cl", "8f", 0.1691, 0.0379, 0.9851]]}}, "values": {"formation_energy_eV_per_atom": -0.9, "energy_above_hull_meV_per_atom": 53, "cohesive_energy_eV_per_atom": 3.24, "band_gap_eV": 1.0, "gap_is_direct": false, "least_direct_gap_eV": 1.01, "density_g_per_cm3": 3.54, "volume_Å3_per_atom": 25.64, "magnetic_order": "antiferromagnetic", "kind_of_order_is_decided_in_this_method": true, "net_moment_μB_per_formula_unit": 0.0, "dimensions_of_bonding": 2, "is_polar": false, "nearest_neighbours_Å": {"Tc–Cl": 2.33, "Ag–Cl": 2.59}, "neighbours": {"Ag": "6 Cl at 2.59 to 2.96 Å", "Tc1 and Tc2": "6 Cl at 2.33 to 2.42 Å [TcCl₆ octahedron, angles 85 to 95°]", "Cl1 and Cl5": "1 Tc at 2.33 Å and 1 Ag at 2.59 to 2.63 Å (Tc–Cl–Ag 95 to 97°)", "Cl2 and Cl4": "1 Tc at 2.35 Å and 2 Ag at 2.75 to 2.96 Å", "Cl3": "2 Tc at 2.41 and 2.42 Å (128° apart)"}, "shortest_distances_of_other_pairs_Å": {"Ag–Tc": 3.66}, "lowest_mixture_of_other_formulas": [{"formula": "Ag2TcCl6", "space_group": "R-3", "share_of_atoms": 0.643, "formation_energy_eV_per_atom": -0.906, "structure_is_by_analogy": true}, {"formula": "TcCl4", "space_group": "Pbca", "share_of_atoms": 0.357, "formation_energy_eV_per_atom": -1.039, "structure_is_from": "the Materials Project"}], "energy_above_that_mixture_meV_per_atom": 53}, "notes_on_the_results": {"notes": ["DFT reaches this structure both by itself and after a learned potential has taken the relaxation's first steps. No distortion of lower symmetry was looked for, except any that an order of spins or orbitals brings, so the crystal may be unstable against one.", "The crystal's relaxation began in space group C2/c with 14 atoms in the primitive cell, and didn't keep that symmetry.", "Through its 6 Cl, Ag shares edges with 2 Ag and 2 Tc, and corners with 2 Tc. Through its 6 Cl, each Tc shares edges with 2 Ag, and corners with 2 Ag and 2 Tc (Tc–Cl–Tc 128°).", "The strongest bonds, judged by their lengths, form layers, and the shortest contact between those is Cl–Cl at 3.42 Å."]}, "run_times": {"relaxation_and_ground_state": ["The learned potential PET-MAD, first guess at the structure, which DFT may not use (14 atoms): 15 s on 4 vCPUs (Intel Xeon).", "r²SCAN+rVV10 single point, 2 runs (14 atoms): 14 s (36 k-points, light settings) and 30 s (3×3×3 k-mesh, spin-polarised) on 4 vCPUs (Intel Xeon).", "r²SCAN+rVV10 single point, 23 runs (spin-polarised): from 5 s (14 atoms, 36 k-points, light settings) to 33 s (28 atoms, 24 k-points, light settings) on 16 vCPUs, summing to 6.3 min.", "r²SCAN+rVV10 relaxation, 8 runs (spin-polarised): from 11 s (14 atoms, 36 k-points, 2 steps) to 3.2 min (28 atoms, 64 k-points, 8 steps) on 16 vCPUs, summing to 6.3 min.", "r²SCAN+rVV10 single point with band energies, 3 runs (28 atoms, 64 k-points, spin-polarised): from 45 s (bands at 30 k-points) to 2.2 min (bands at 95 k-points) on 16 vCPUs (Intel Xeon), summing to 3.9 min.", "Together these used 4.4 vCPU-hours."]}}